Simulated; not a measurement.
{"formula": "ZrTa3C4", "space_group": "Pm-3m", "property": "Bader charges", "method": {"name": "r²SCAN, with Bader's analysis of the density", "program": "our DFT code", "known_error": "In our tests on over 100 crystals, our DFT code's and VASP's mean charges of an element differed by 0.01 e in the median, and by about 0.3 e at most, in perchlorates, where our DFT code's match a calculation with all the electrons."}, "notes": ["A Bader charge is not an oxidation state: in a salt it's usually smaller, and in an alloy it also counts how the atoms share the space.", "Our own script averages the atoms' charges, and gives any maximum of the density on a bond between two like atoms of a non-metal or metalloid to those atoms.", "Electrons between the atoms, as in an electride, count as an atom's unless the density has a maximum there.", "The values leave out spin–orbit coupling."], "values": {"mean_charges_e": {"Zr": 1.98, "Ta": 2.0, "C": -2.0}, "mean_basin_volumes_Å3": {"Zr": 10.4, "Ta": 11.1, "C": 12.1}}, "structure": {"cell": {"a": 4.517}, "sites": [["Zr", "1a", 0, 0, 0], ["Ta", "3c", 0, 0.5, 0.5], ["C", "1b", 0.5, 0.5, 0.5], ["C", "3d", 0.5, 0, 0]], "relaxed_in": "r²SCAN", "starting_structure": "a calculated one from the Alexandria database"}, "ground_state": {"method": "r²SCAN", "program": "our DFT code", "energy_above_hull_meV_per_atom": 25, "magnetic_order": "none"}, "run_times": {"this_property": ["Our DFT code, r²SCAN single point with Bader charges (8 atoms, 11×11×11 k-mesh): 15 s on 4 vCPUs (AMD EPYC)."]}}